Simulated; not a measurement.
{"formula": "ScVTe2O8", "space_group": "P2_1/c", "property": "point defect", "of": {"defect": "Te on Sc's site"}, "method": {"name": "r²SCAN+rVV10 supercell at one k-point, searched from several starting structures in PBEsol, relaxed in VASP, given its energies by single points in our DFT code, corrected for its size, and set against HSE06's band edges", "program": "VASP 6.6.1 for the supercells' structures, with our DFT code for their energies, our DFT code for the band edges and the permittivity, our DFT code for the search for higher spins, and pydefect 0.10.1 for the correction", "known_error": "This sort of defect wasn't checked systematically, but donors' levels deeper than 0.1 eV were 0.4 eV from measured ones on average, and anion vacancies' 0.6 eV; formation energies were 0.5 eV off for Schottky and Frenkel pairs, nearly all in halides, and a like calculation of neutral oxygen vacancies was 0.8 eV off. All those tests but the oxygen vacancies' had VASP's energies for the supercells, and not our DFT code's. For those energies the cells weren't relaxed again in our DFT code, which would usually change the energies only slightly. A capture's relaxation and emission peak are more sensitive to that."}, "notes": ["Charges from +3 to −1 were calculated, in a supercell of 96 atoms whose images lie 9.3 Å apart. There, at one mean-value k-point, away from Γ, VASP relaxed 18 defect structures with PBEsol, and then, with r²SCAN+rVV10, the best at each charge that the defect held. A relaxation stops, often at its first step in the second functional, once it is predicted to gain under 4 meV more in the first or 8 meV in the second, and that gain is counted. One that runs out of steps may have up to 50 meV left. The size correction (after Kumagai and Oba) uses a static permittivity of 14 to 26 by axis.", "The remaining notes are on the crystal's structure and ground state.", "In our tests on thirteen oxides of pentavalent V, the gap in r²SCAN was from 13% narrower than the measured one to 30% wider, and more often wider."], "caution": "Some of these results are doubtful; see the notes after them.", "structure": {"cell": {"a": 7.786, "b": 5.072, "c": 17.851, "beta": 112.03}, "sites": [["Sc", "4e", 0.0205, 0.2278, 0.1745], ["V", "4e", 0.2891, 0.2091, 0.4273], ["Te", "4e", 0.2059, 0.6551, 0.0663], ["Te", "4e", 0.3505, 0.7389, 0.2798], ["O", "4e", 0.0309, 0.0986, 0.5708], ["O", "4e", 0.1043, 0.0877, 0.904], ["O", "4e", 0.1152, 0.5641, 0.2521], ["O", "4e", 0.2426, 0.5656, 0.8614], ["O", "4e", 0.2621, 0.0359, 0.2156], ["O", "4e", 0.3424, 0.0926, 0.5295], ["O", "4e", 0.3633, 0.5705, 0.1763], ["O", "4e", 0.46, 0.1262, 0.919]], "relaxed_in": "r²SCAN+rVV10", "starting_structure": "a calculated one from the Materials Project"}, "values": {"host_band_gap_eV": 4.0, "stable_charges": [3, 1, 0], "further_charges_may_be_stable": true, "transition_levels": [{"charges": "+3/+1", "above_valence_band_eV": 1.69, "below_conduction_band_eV": 2.3}, {"charges": "+1/0", "above_valence_band_eV": 3.06, "below_conduction_band_eV": 0.93}], "formation_energy_with_fermi_level_at_valence_band_top_eV": {"+3": -4.87, "+2": -2.98, "+1": -1.49, "0": 1.58}, "formation_energy_with_fermi_level_in_mid_gap_eV": 0.51, "growth_for_these_energies": {"favours_the_defect": "most", "chemical_potentials_from_elements_at_0_K_eV": {"Te": 0.0, "Sc": -7.65}, "in_equilibrium_with": ["solid TeO₂ from the Materials Project", "solid VO(TeO₃) from the Materials Project"]}, "opposite_growth": {"chemical_potentials_from_elements_at_0_K_eV": {"Te": null, "Sc": null}, "in_equilibrium_with": null, "adds_to_formation_energy_eV": null}, "unpaired_electrons": {"+3": 0, "+1": 0, "0": 1}, "capture_of_a_carrier": {"charge_before": 3, "captures": "electron", "zero_phonon_line_eV": 2.1, "relaxation_energy_eV": null, "mean_phonon_energy_meV": null, "huang_rhys_factor": null, "classical_barrier_to_nonradiative_capture_eV": null, "emission_peak_if_radiative_eV": null, "emission_width_at_300_K_eV": null}}, "ground_state": {"method": "r²SCAN+rVV10", "program": "our DFT code", "energy_above_hull_meV_per_atom": 0, "magnetic_order": "none"}, "notes_on_the_results": {"notes": ["Aligned by the mean electrostatic potential, HSE06's valence-band top lies 0.52 eV below r²SCAN+rVV10's, and its conduction-band bottom 0.50 eV above r²SCAN+rVV10's, whose gap is 2.97 eV with the supercell's settings. These values leave out spin–orbit coupling, which hardly changes the ground state's gap. Unless it is said below, a deep level stays put while those edges move, so its depth changes by that edge's shift.", "The formation energies and levels are from single points in our DFT code with r²SCAN+rVV10, at the same k-point, on the structures that VASP relaxed: the perfect cell's and the defect's at charges of +3, +2, +1, 0 and −1. The elements' energies are our DFT code's too, as the chemical potentials are. The structures, the spins, the orbitals that decide which states count and the relaxation that follows a capture are VASP's. So are r²SCAN's own gap and band edges above, and the energy by which the perfect crystal traps a carrier, which therefore compares only roughly with the energies here.", "The level (+3/+1) takes more than one electron at once (negative U), and there the charge +2 lies 0.20 eV higher.", "At a charge of +3, it has 6 O at 1.91 to 1.96 Å, where Sc had 6 O at 2.00 to 2.17 Å. At a charge of +1, it has 6 O at 2.01 to 2.34 Å, where Sc had 6 O at 2.00 to 2.17 Å. At a charge of 0, with one unpaired electron and 85% of the atoms' spin on one V, it has 5 O at 1.90 to 2.21 Å, where Sc had 6 O at 2.00 to 2.17 Å (of which 1 O is now 2.51 Å away). At a charge of −1, with two unpaired electrons and 84% of the atoms' spin on two V, it has 5 O at 1.92 to 2.27 Å, where Sc had 6 O at 2.00 to 2.17 Å (of which 1 O is now 2.46 Å away).", "Where a closed shell's last filled and first empty orbitals lay close in energy and were at least partly localised, our DFT code relaxed it in r²SCAN+rVV10 both without spin and as a triplet. For the charge of −1, where they lay 0.02 eV apart, the triplet was then relaxed in VASP too, and there it lies 1.76 eV lower than the closed shell once the spread carriers have moved with the band edges (0.76 eV lower before), and so takes its place. No state with opposed spins and no net moment was sought.", "At a charge of +3 the defect can capture an electron from the conduction-band bottom, which frees 2.10 eV. The energy that the atoms then give to phonons is uncertain, since before they move the captured carrier may lie partly in a band, so it isn't given, and nor is what follows from it. Any error in HSE06's gap passes into these energies. This capture is at the level (+3/+2), 1.90 eV above the valence-band top and 2.10 eV below the conduction-band bottom. That isn't among the levels above, since the state at a charge of +2 misses being stable by 0.20 eV where it comes nearest. In that state, with one unpaired electron and 68% of the atoms' spin on one Te and four O, it has 6 O at 1.97 to 2.16 Å, where Sc had 6 O at 2.00 to 2.17 Å. The electron is taken from its band's edge, though by this method it first traps itself in this crystal, by 0.67 eV, which would lower the zero-phonon line by as much.", "At a charge of −1, but for the move of the conduction-band bottom to HSE06's, electrons are bound hardly more deeply than in the perfect crystal, if at all, and may lie on the host. So that charge isn't counted. Whether a charge more negative than 0 is stable isn't known, since that turns on an energy that this method can't give.", "These numbers aren't settled, and are only for information. With the Fermi level at the valence-band top, the formation energy came out at 4.91 eV at a charge of −1. Counted from the valence-band top, the runs put the level (0/−1) at 3.33 eV.", "O₂ is taken as no richer than at 1000 K and 1 bar, and all else is at 0 K. With the Fermi level less than 1.62 eV above the valence-band top its energy is below zero, so it would form until it had pushed the Fermi level back.", "Each charge's spin was chosen at a k-point that splits degenerate levels, and in PBEsol unless another came close there or a triplet was run as above, so a higher one may be the true one. Only the nearest neighbours are listed, so longer bonds may be left out. In such a compound of V, HSE06's gap may be too wide as well as too narrow, and the levels' depths err with it. The edges' error also passes into the formation energies of charged states, and of those with a shallow or localised carrier.", "A further or more stable competing phase may rule out the chemical potentials that this study found for the opposite growth, so those potentials aren't given."]}, "run_times": {"this_property": ["Our DFT code, r²SCAN single point, 2 runs (48 atoms): 14 s (18 k-points) and 27 s (70 k-points) on 16 vCPUs (AMD EPYC).", "Our DFT code, r²SCAN single point with band energies, 3 runs (48 atoms, 18 k-points): from 30 s (bands at 42 k-points) to 32 s (bands at 33 k-points) on 16 vCPUs (AMD EPYC), summing to 92 s.", "Our DFT code, HSE06 single point with band energies (48 atoms, 8 k-points, bands at 4 k-points): 4.1 min on 16 vCPUs (AMD EPYC).", "Our DFT code, r²SCAN single point with band energies (48 atoms, 32 k-points, bands at 4 k-points): 28 s on 16 vCPUs (Intel Xeon).", "Our DFT code, r²SCAN DFPT Γ-point phonons, permittivity and Born charges with their ground state (48 atoms, 18 k-points, further k-points of its own for the field's response): 5.2 min on 16 vCPUs (Intel Xeon).", "pydefect, finite-size charge corrections, 24 runs: 2 to 5 s each on 4 vCPUs, summing to 77 s.", "Our DFT code, r²SCAN+rVV10 relaxation of a supercell's atoms, to compare its spins, 2 runs (96 atoms, 1 k-point): 12 min (6 steps) and 37 min (spin-polarised, 11 steps) on 4 vCPUs (Intel Xeon).", "Our DFT code, r²SCAN+rVV10 single point, 6 runs (96 atoms, 1 k-point): from 79 s to 3.2 min (spin-polarised, charged cell) on 4 vCPUs (Intel Xeon), summing to 13 min.", "Our DFT code, r²SCAN+rVV10 single point with band energies (48 atoms, 32 k-points, bands at 4 k-points): 51 s on 4 vCPUs (Intel Xeon).", "Its runs, timed or not, include those on the perfect crystal, and any on an element, but not those behind its hull of competing phases."]}}